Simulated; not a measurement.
{"formula": "Ti2NiB2", "space_group": "Cmmm", "property": "Bader charges", "method": {"name": "r²SCAN, with Bader's analysis of the density", "program": "our DFT code", "known_error": "In our tests on over 100 crystals, our DFT code's and VASP's mean charges of an element differed by 0.01 e in the median, and by about 0.3 e at most, in perchlorates, where our DFT code's match a calculation with all the electrons."}, "notes": ["A Bader charge is not an oxidation state: in a salt it's usually smaller, and in an alloy it also counts how the atoms share the space.", "Our own script averages the atoms' charges, and gives any maximum of the density on a bond between two like atoms of a non-metal or metalloid to those atoms.", "Electrons between the atoms, as in an electride, count as an atom's unless the density has a maximum there."], "caution": "The crystal's structure or ground state is in some doubt; see the notes after the results.", "values": {"mean_charges_e": {"Ti": 1.47, "Ni": -0.87, "B": -1.04}, "mean_basin_volumes_Å3": {"Ti": 9.0, "Ni": 15.1, "B": 9.6}}, "structure": {"cell": {"a": 2.998, "b": 10.703, "c": 3.261}, "sites": [["Ti", "4i", 0, 0.1368, 0], ["Ni", "2c", 0.5, 0, 0.5], ["B", "4j", 0, 0.2941, 0.5]], "relaxed_in": "r²SCAN", "starting_structure": "a calculated one, made by putting other elements into a structure from the Materials Project or the Crystallography Open Database and relaxing it with the learned potential PET-OMat"}, "ground_state": {"method": "r²SCAN", "program": "our DFT code", "energy_above_hull_meV_per_atom": 24, "magnetic_order": "antiferromagnetic", "kind_of_order_is_decided_in_this_method": false}, "notes_on_the_results": {"notes": ["The remaining notes are on the crystal's structure and ground state.", "The magnetic order is undecided, since the lowest states are too close to rank with confidence. Only some starts reach its moments, and DFT often gives such a metal moments that the real one lacks, so this one's may not be real."]}, "run_times": {"this_property": ["Our DFT code, r²SCAN single point with Bader charges (10 atoms, 864 k-points, spin-polarised): 36 s on 16 vCPUs (AMD EPYC)."]}}